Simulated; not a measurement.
{"formula": "MgV2O4", "space_group": "I4_1/a", "property": "a calculation that gave no result", "of": {"calculation": "a slab", "settings": {"faces": 3, "most_electrons": 3000, "hybrid_electrons": 1650, "states": true, "thickness": 12, "hybrid": true}, "face": "(1 0 1)", "cut": "1 of 2"}, "method": {"name": "a slab, for the crystal as relaxed in r²SCAN+U (U = 1 eV on V)", "program": "dft"}, "notes": ["The remaining notes are on the crystal's structure and ground state.", "In our tests on oxides, the gap in r²SCAN with a U missed measured ones by 0.5 eV on average, and was about as often too wide as too narrow.", "r²SCAN+U can choose the wrong magnetic order, or give one to a crystal that really has none.", "With a U, an order of the d orbitals can distort a crystal far more than it really does."], "structure": {"origin_choice": 2, "cell": {"a": 5.991, "c": 8.342}, "sites": [["Mg", "4a", 0, 0.25, 0.125], ["V", "8d", 0, 0, 0.5], ["O", "16f", 0.0083, 0.0189, 0.7396]], "relaxed_in": "r²SCAN+U (U = 1 eV on V)", "starting_structure": "a measured one from the Crystallography Open Database"}, "ground_state": {"method": "r²SCAN+U", "program": "dft", "energy_above_hull_meV_per_atom": 0, "magnetic_order": "antiferromagnetic"}, "notes_on_the_results": {"notes": ["The slab of (1 0 1) gave no values. A run needed more time or memory than it was given.", "The remaining notes are on the crystal's structure and ground state.", "The crystal's relaxation began in space group Fd-3m with 14 atoms in the primitive cell, and didn't keep that symmetry."]}, "run_times": {"this_calculation": ["The learned potential PET-OMat, first guess at the structure, which DFT may not use (28 atoms): 11 s on 4 vCPUs (AMD EPYC).", "The learned potential PET-OMat, screening and relaxations of candidate slabs, 4 runs: from 93 s (at most 96 atoms, 1 face) to 10 min (at most 200 atoms, 9 faces) on 16 vCPUs, summing to 16 min.", "r²SCAN+U single point, with its SCF unconverged (84 atoms, 16 k-points, spin-polarised, cell with vacuum): 65 min on 16 vCPUs (AMD EPYC).", "r²SCAN+U single point, with its SCF unconverged, 2 runs (140 atoms, 8 k-points, spin-polarised, cell with vacuum): 73 to 95 min each on 32 vCPUs (AMD EPYC).", "r²SCAN+U single point, unfinished (84 atoms, 16 k-points, spin-polarised, cell with vacuum): 5.0 h on 32 vCPUs (AMD EPYC).", "r²SCAN+U single point, 10 runs (spin-polarised): from 28 s (28 atoms, 54 k-points) to 82 min (84 atoms, 16 k-points, cell with vacuum) on 16 vCPUs, summing to 2.6 h.", "r²SCAN+U single point, 2 runs (28 atoms, spin-polarised): 93 s (48 k-points) and 3.0 min (40 k-points) on 4 vCPUs (AMD EPYC).", "r²SCAN+U single point, 4 runs (spin-polarised, cell with vacuum): from 15 min (140 atoms, 9 k-points) to 2.9 h (140 atoms, 15 k-points) on 32 vCPUs, summing to 5.5 h.", "r²SCAN+U single point, out of memory (140 atoms, 8 k-points, spin-polarised, cell with vacuum): 15 s on 32 vCPUs (AMD EPYC).", "r²SCAN+U relaxation in a fixed cell, 5 runs (spin-polarised): from 5.5 min (28 atoms, 40 k-points, 8 steps) to 51 min (84 atoms, 6 k-points, cell with vacuum, 9 steps) on 16 vCPUs (AMD EPYC), summing to 1.7 h.", "r²SCAN+U relaxation in a fixed cell, 4 runs (spin-polarised, cell with vacuum): from 35 min (140 atoms, 4 k-points, 8 steps) to 2.5 h (140 atoms, 4 k-points, 10 steps) on 32 vCPUs (AMD EPYC), summing to 6.8 h.", "r²SCAN+U relaxation in a fixed cell, with its SCF unconverged, 2 runs (140 atoms, spin-polarised, cell with vacuum): 25 min (4 k-points, 2 steps) and 2.9 h (12 k-points) on 32 vCPUs (AMD EPYC).", "r²SCAN+U relaxation in a fixed cell, with its SCF unconverged (84 atoms, 4 k-points, spin-polarised, cell with vacuum): 8.5 min on 16 vCPUs (AMD EPYC).", "r²SCAN+U relaxation in a fixed cell, out of memory (140 atoms, 12 k-points, spin-polarised, cell with vacuum): 27 s on 32 vCPUs (AMD EPYC).", "r²SCAN+U single point with band energies, 3 runs (140 atoms, spin-polarised, cell with vacuum): from 68 min (9 k-points, bands at 20 k-points) to 1.8 h (15 k-points, bands at 22 k-points) on 32 vCPUs, summing to 4.5 h.", "r²SCAN+U single point with band energies (28 atoms, 32 k-points, bands at 1 k-point, spin-polarised): 77 s on 4 vCPUs (AMD EPYC).", "HSE06 single point with band energies (28 atoms, 32 k-points, bands at 2 k-points, spin-polarised): 6.6 min on 16 vCPUs (Intel Xeon).", "HSE06 single point, with its SCF unconverged, 3 runs (84 atoms, spin-polarised, cell with vacuum): from 10 min (6 k-points) to 12 min (4 k-points) on 32 vCPUs (AMD EPYC), summing to 33 min.", "HSE06 single point, 3 runs (84 atoms, spin-polarised, cell with vacuum): from 3.1 h (4 k-points) to 5.4 h (6 k-points) on 32 vCPUs (AMD EPYC), summing to 12 h.", "Together these used 1382 vCPU-hours."]}}